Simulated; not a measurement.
{"formula": "SrCu2Se2", "space_group": "Pnma", "property": "band gap under pressure", "method": {"name": "r²SCAN, from cells of slightly less and more volume with the shape and atoms relaxed, at 0 K", "program": "dft", "known_error": "In our tests of r²SCAN on nine mostly stiff crystals without moments, the gap's dE/d ln V was on average 1.0 eV from the measured one and its dE/dP 7 meV per GPa, though a soft crystal's error per GPa can be many times that."}, "notes": ["The remaining notes are on the crystal's structure and ground state.", "r²SCAN puts Cu's and Ag's filled d levels too high, so such a compound's gap is typically 0.6 to 1.1 eV too narrow, and can close."], "caution": "The crystal's structure or ground state is in some doubt; see the notes after the results.", "values": {"gap_slope_with_pressure_meV_per_GPa": 37.2, "gap_slope_with_log_volume_eV": -2.48, "least_direct_gap_slope_with_log_volume_eV": -2.48, "hydrostatic_bulk_modulus_GPa": 66.8}, "structure": {"cell": {"a": 9.628, "b": 4.058, "c": 10.447}, "sites": [["Sr", "4c", 0.2481, 0.25, 0.187], ["Cu", "4c", 0.4329, 0.25, 0.4565], ["Cu", "4c", 0.4468, 0.25, 0.909], ["Se", "4c", 0.0206, 0.25, 0.8187], ["Se", "4c", 0.1754, 0.25, 0.472]], "relaxed_in": "r²SCAN", "starting_structure": "a calculated one from the Open Quantum Materials Database"}, "ground_state": {"method": "r²SCAN", "program": "dft", "energy_above_hull_meV_per_atom": 35, "band_gap_eV": 0.84, "magnetic_order": "none"}, "notes_on_the_results": {"notes": ["With 2% less and more volume (steps of 0.02 in ln V), and the shape and atoms relaxed, the pressure changes by +1.40 and −1.27 GPa, which is a bulk modulus of 66.8 GPa. Each 1% of volume changes a by 0.42%, b by 0.32% and c by 0.26%.", "The r²SCAN gap changes by +50 meV when squeezed and by −49 meV when stretched, so dE/d ln V is −2.48 eV and dE/dP is 37.2 meV per GPa.", "The gap stays direct, so the least direct gap has nearly the same slope.", "The remaining notes are on the crystal's structure and ground state.", "Learned potentials relaxed some other structures of this formula and put them higher, and DFT didn't calculate them, so one may still be lower."]}, "run_times": {"this_property": ["r²SCAN relaxation in a fixed cell, 6 runs (20 atoms, 96 k-points): from 22 s (5 steps) to 57 s (4 steps) on 16 vCPUs, summing to 3.5 min.", "r²SCAN single point with band energies, 3 runs (20 atoms, 72 k-points): from 24 s to 27 s (both of those: bands at 72 k-points) on 16 vCPUs (Intel Xeon), summing to 76 s.", "Together these used 77 vCPU-minutes."]}}